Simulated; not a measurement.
{"formula": "Ag2GeO3", "space_group": "Cmc2_1", "property": "Bader charges", "method": {"name": "r²SCAN, with Bader's analysis of the density", "program": "our DFT code", "known_error": "In our tests on over 100 crystals, our DFT code's and VASP's mean charges of an element differed by 0.01 e in the median, and by about 0.3 e at most, in perchlorates, where our DFT code's match a calculation with all the electrons."}, "notes": ["Sites are numbered by element in the order of the structure's list, and are given only where an element's atoms differ by 0.05 e or more.", "A Bader charge is not an oxidation state: in a salt it's usually smaller, and in an alloy it also counts how the atoms share the space.", "Our own script averages the atoms' charges, and gives any maximum of the density on a bond between two like atoms of a non-metal or metalloid to those atoms.", "The remaining notes are on the crystal's structure and ground state.", "r²SCAN puts Cu's and Ag's filled d levels too high, so such a compound's gap is typically 0.8 to 1.5 eV too narrow, and can close."], "caution": "The crystal's structure or ground state is in some doubt; see the notes after the results.", "values": {"mean_charges_e": {"Ag": 0.62, "Ge": 2.44, "O": -1.23}, "charges_of_unlike_sites_e": {"O1": -1.29, "O2": -1.19}, "mean_basin_volumes_Å3": {"Ag": 18.4, "Ge": 7.8, "O": 13.6}}, "structure": {"cell": {"a": 9.841, "b": 6.78, "c": 5.134}, "sites": [["Ag", "8b", 0.1498, 0.093, 0], ["Ge", "4a", 0, 0.3605, 0.502], ["O", "4a", 0, 0.4026, 0.1563], ["O", "8b", 0.1485, 0.2372, 0.5809]], "relaxed_in": "r²SCAN", "starting_structure": "a calculated one from the Open Quantum Materials Database"}, "ground_state": {"method": "r²SCAN", "program": "our DFT code", "energy_above_hull_meV_per_atom": 41, "magnetic_order": "none"}, "notes_on_the_results": {"notes": ["The remaining notes are on the crystal's structure and ground state.", "Another structure of this formula, one from the Materials Project in space group P2_12_12_1, lies 26 meV per atom below the crystal."]}, "run_times": {"this_property": ["Our DFT code, r²SCAN single point with Bader charges (12 atoms, 240 k-points): 23 s on 4 vCPUs (AMD EPYC)."]}}